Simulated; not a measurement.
{"series": "On the (111) face of a fluorite difluoride, a metal atom takes 2 HCOO in exchange for the surface's halide", "what_changes": "the compound", "about": "These values are gathered from the members' own records, and the series may have further members that aren't given here. A pair of members is compared in the methods that have both. The methods disagree on it if two put it in opposite orders, each by more than any stated margin, and it's otherwise too close to tell if one is within that margin. Signs are counted likewise. A percentage is null where the mean size is within the margin. Agreement between methods doesn't show that they're right.", "quantities": [{"quantity": "the energy to take up the last ligand from its acid, in eV", "methods_and_checks": ["A model of a step in thermal atomic layer etching. Materials and reagents are varied systematically, so this pair needn't be a known or workable etch. Each value is the energy of its equation's right side less the left, so a large positive one is a very unfavourable step. What isn't in square brackets is a gas. Each gas is the one written molecule, though some would condense or form dimers, as those of Al and Ga do strongly. Plane-wave PAW DFT, with no zero-point terms. Learned potentials proposed the structures, r²SCAN+rVV10 converged them, and any other method is a single point on those. RPBE has no dispersion term, so can put a state that dispersion binds, as it does a large adsorbed molecule, far too high. This sort missed our check against the temperatures at which chlorosilanes and TiCl₄ begin to etch fluoride powders, which tests only an order. Over 17 cases, the energy of an atom's whole removal from one flat face in r²SCAN+rVV10 put 28 of 38 like pairs (74%) in the measured order, where the mark was 75% and chance gives 50%. Those cases rest on seven slabs, and no other ligand or sort of surface was tested. With two or more ligands on the atom, one search alone can miss a far lower form. "], "members": [{"member": "BaF₂", "note": "[Ba with 1 HCOO] + HCOOH → [Ba with 2 HCOO] + HF.", "r²SCAN+rVV10": 0.15, "HSE06-D3(BJ)": 0.09, "rev-vdW-DF2": 0.19, "RPBE": 0.45, "ωB97M-V": 0.11}, {"member": "CaF₂", "note": "[Ca with 1 HCOO] + HCOOH → [Ca with 2 HCOO] + HF.", "r²SCAN+rVV10": 0.1, "HSE06-D3(BJ)": 0.06, "rev-vdW-DF2": 0.16, "RPBE": 0.48, "ωB97M-V": 0.09}, {"member": "CdF₂", "note": "[Cd with 1 HCOO] + HCOOH → [Cd with 2 HCOO] + HF. By a learned potential, the surface with 2 HCOO on its Cd atom and 2 F fewer is metastable by about 1.3 eV.", "r²SCAN+rVV10": -0.28, "HSE06-D3(BJ)": -0.31, "rev-vdW-DF2": -0.2, "RPBE": 0.22, "ωB97M-V": -0.27}, {"member": "PbF₂", "note": "No reliable value was found."}, {"member": "SrF₂", "note": "[Sr with 1 HCOO] + HCOOH → [Sr with 2 HCOO] + HF.", "r²SCAN+rVV10": 0.14, "HSE06-D3(BJ)": 0.08, "rev-vdW-DF2": 0.19, "RPBE": 0.47, "ωB97M-V": 0.11}], "agreement": {"margin": 0.03, "all methods but RPBE": {"on_each_member's_sign": {"agree": 4, "disagree": 0}, "on_each_pair's_order": {"agree": 3, "disagree": 0, "too_close_to_tell": 3}}, "all methods": {"on_each_member's_sign": {"agree": 3, "disagree": 1}, "on_each_pair's_order": {"agree": 3, "disagree": 0, "too_close_to_tell": 3}}, "HSE06-D3(BJ) against r²SCAN+rVV10": {"on_each_member's_sign": {"agree": 4, "disagree": 0}, "on_each_pair's_order": {"agree": 3, "disagree": 0, "too_close_to_tell": 3}, "mean_difference": -0.0475, "mean_absolute_difference_as_percent_of_the_mean_size": 28.4, "mean_absolute_difference_in_changes_between_members_as_percent_of_their_mean_size": 8.3}, "rev-vdW-DF2 against r²SCAN+rVV10": {"on_each_member's_sign": {"agree": 4, "disagree": 0}, "on_each_pair's_order": {"agree": 3, "disagree": 0, "too_close_to_tell": 3}, "mean_difference": 0.0575, "mean_absolute_difference_as_percent_of_the_mean_size": 34.3, "mean_absolute_difference_in_changes_between_members_as_percent_of_their_mean_size": 9.8}, "ωB97M-V against r²SCAN+rVV10": {"on_each_member's_sign": {"agree": 4, "disagree": 0}, "on_each_pair's_order": {"agree": 3, "disagree": 0, "too_close_to_tell": 3}, "mean_difference": -0.0175, "mean_absolute_difference_as_percent_of_the_mean_size": 13.4, "mean_absolute_difference_in_changes_between_members_as_percent_of_their_mean_size": 12.8}, "RPBE against r²SCAN+rVV10": {"on_each_member's_sign": {"agree": 3, "disagree": 1}, "on_each_pair's_order": {"agree": 3, "disagree": 0, "too_close_to_tell": 3}, "mean_difference": 0.378, "mean_absolute_difference_as_percent_of_the_mean_size": 225.4, "mean_absolute_difference_in_changes_between_members_as_percent_of_their_mean_size": 48.9}}}, {"quantity": "the energy for the atom to leave with its ligands, in eV", "methods_and_checks": ["A model of a step in thermal atomic layer etching. Materials and reagents are varied systematically, so this pair needn't be a known or workable etch. Each value is the energy of its equation's right side less the left, so a large positive one is a very unfavourable step. What isn't in square brackets is a gas. Each gas is the one written molecule, though some would condense or form dimers, as those of Al and Ga do strongly. Plane-wave PAW DFT, with no zero-point terms. Learned potentials proposed the structures, r²SCAN+rVV10 converged them, and any other method is a single point on those. RPBE has no dispersion term, so can put a state that dispersion binds, as it does a large adsorbed molecule, far too high. This sort missed our check against the temperatures at which chlorosilanes and TiCl₄ begin to etch fluoride powders, which tests only an order. Over 17 cases, the energy of an atom's whole removal from one flat face in r²SCAN+rVV10 put 28 of 38 like pairs (74%) in the measured order, where the mark was 75% and chance gives 50%. Those cases rest on seven slabs, and no other ligand or sort of surface was tested. With two or more ligands on the atom, one search alone can miss a far lower form. "], "members": [{"member": "BaF₂", "note": "[Ba with 2 HCOO] → [vacancy] + Ba(HCOO)₂.", "r²SCAN+rVV10": 5.25, "HSE06-D3(BJ)": 5.17, "rev-vdW-DF2": 4.78, "RPBE": 3.21, "ωB97M-V": 5.38}, {"member": "CaF₂", "note": "[Ca with 2 HCOO] → [vacancy] + Ca(HCOO)₂.", "r²SCAN+rVV10": 5.47, "HSE06-D3(BJ)": 5.44, "rev-vdW-DF2": 4.89, "RPBE": 3.27, "ωB97M-V": 5.54}, {"member": "CdF₂", "note": "[Cd with 2 HCOO] → [vacancy] + Cd(HCOO)₂. By a learned potential, the surface with 2 HCOO on its Cd atom and 2 F fewer is metastable by about 1.3 eV.", "r²SCAN+rVV10": 4.48, "HSE06-D3(BJ)": 4.02, "rev-vdW-DF2": 3.48, "RPBE": 1.51, "ωB97M-V": 4.41}, {"member": "PbF₂", "note": "[Pb with 2 HCOO] → [vacancy] + Pb(HCOO)₂. With 2 HCOO, 4 of the surface's own F have gone to new sites, and that state's energy includes this, on which the methods can differ much. With a first anionic ligand this site rebuilds locally, which in three cases gained only 0.1 to 0.2 eV in r²SCAN+rVV10. The other methods probably differ mostly over that, and not over the exchange. The vacancy rebuilds likewise. The whole face can rebuild to a lower form. Its own record lists a doubt.", "r²SCAN+rVV10": 2.62, "HSE06-D3(BJ)": 2.53, "rev-vdW-DF2": 2.22, "RPBE": 0.49, "ωB97M-V": 2.7}, {"member": "SrF₂", "note": "[Sr with 2 HCOO] → [vacancy] + Sr(HCOO)₂.", "r²SCAN+rVV10": 5.66, "HSE06-D3(BJ)": 5.63, "rev-vdW-DF2": 5.16, "RPBE": 3.63, "ωB97M-V": 5.73}], "agreement": {"margin": 0.03, "all methods but RPBE": {"on_each_member's_sign": {"agree": 5, "disagree": 0}, "on_each_pair's_order": {"agree": 10, "disagree": 0}}, "all methods": {"on_each_member's_sign": {"agree": 5, "disagree": 0}, "on_each_pair's_order": {"agree": 10, "disagree": 0}}, "HSE06-D3(BJ) against r²SCAN+rVV10": {"on_each_member's_sign": {"agree": 5, "disagree": 0}, "on_each_pair's_order": {"agree": 10, "disagree": 0}, "mean_difference": -0.138, "mean_absolute_difference_as_percent_of_the_mean_size": 2.9, "mean_absolute_difference_in_changes_between_members_as_percent_of_their_mean_size": 13.0}, "rev-vdW-DF2 against r²SCAN+rVV10": {"on_each_member's_sign": {"agree": 5, "disagree": 0}, "on_each_pair's_order": {"agree": 10, "disagree": 0}, "mean_difference": -0.59, "mean_absolute_difference_as_percent_of_the_mean_size": 12.6, "mean_absolute_difference_in_changes_between_members_as_percent_of_their_mean_size": 18.5}, "ωB97M-V against r²SCAN+rVV10": {"on_each_member's_sign": {"agree": 5, "disagree": 0}, "on_each_pair's_order": {"agree": 10, "disagree": 0}, "mean_difference": 0.056, "mean_absolute_difference_as_percent_of_the_mean_size": 1.8, "mean_absolute_difference_in_changes_between_members_as_percent_of_their_mean_size": 5.8}, "RPBE against r²SCAN+rVV10": {"on_each_member's_sign": {"agree": 5, "disagree": 0}, "on_each_pair's_order": {"agree": 10, "disagree": 0}, "mean_difference": -2.27, "mean_absolute_difference_as_percent_of_the_mean_size": 48.4, "mean_absolute_difference_in_changes_between_members_as_percent_of_their_mean_size": 28.9}}}, {"quantity": "the energy of the whole removal from this site, in eV", "methods_and_checks": ["A model of a step in thermal atomic layer etching. Materials and reagents are varied systematically, so this pair needn't be a known or workable etch. Each value is the energy of its equation's right side less the left, so a large positive one is a very unfavourable step. What isn't in square brackets is a gas. Each gas is the one written molecule, though some would condense or form dimers, as those of Al and Ga do strongly. Plane-wave PAW DFT, with no zero-point terms. Learned potentials proposed the structures, r²SCAN+rVV10 converged them, and any other method is a single point on those. RPBE has no dispersion term, so can put a state that dispersion binds, as it does a large adsorbed molecule, far too high. This sort missed our check against the temperatures at which chlorosilanes and TiCl₄ begin to etch fluoride powders, which tests only an order. Over 17 cases, the energy of an atom's whole removal from one flat face in r²SCAN+rVV10 put 28 of 38 like pairs (74%) in the measured order, where the mark was 75% and chance gives 50%. Those cases rest on seven slabs, and no other ligand or sort of surface was tested. With two or more ligands on the atom, one search alone can miss a far lower form. "], "members": [{"member": "BaF₂", "note": "[surface] + 2 HCOOH → [vacancy] + Ba(HCOO)₂ + 2 HF.", "r²SCAN+rVV10": 5.59, "HSE06-D3(BJ)": 5.43, "rev-vdW-DF2": 5.23, "RPBE": 4.17, "ωB97M-V": 5.67}, {"member": "CaF₂", "note": "[surface] + 2 HCOOH → [vacancy] + Ca(HCOO)₂ + 2 HF.", "r²SCAN+rVV10": 5.71, "HSE06-D3(BJ)": 5.56, "rev-vdW-DF2": 5.22, "RPBE": 4.19, "ωB97M-V": 5.76}, {"member": "CdF₂", "note": "[surface] + 2 HCOOH → [vacancy] + Cd(HCOO)₂ + 2 HF.", "r²SCAN+rVV10": 3.92, "HSE06-D3(BJ)": 3.41, "rev-vdW-DF2": 3.1, "RPBE": 1.92, "ωB97M-V": 3.88}, {"member": "PbF₂", "note": "[surface] + 2 HCOOH → [vacancy] + Pb(HCOO)₂ + 2 HF. With a first anionic ligand this site rebuilds locally, which in three cases gained only 0.1 to 0.2 eV in r²SCAN+rVV10. The other methods probably differ mostly over that, and not over the exchange. The vacancy rebuilds likewise. The whole face can rebuild to a lower form. Its own record lists a doubt.", "r²SCAN+rVV10": 2.37, "HSE06-D3(BJ)": 2.78, "rev-vdW-DF2": 2.94, "RPBE": 2.82, "ωB97M-V": 2.49}, {"member": "SrF₂", "note": "[surface] + 2 HCOOH → [vacancy] + Sr(HCOO)₂ + 2 HF.", "r²SCAN+rVV10": 5.98, "HSE06-D3(BJ)": 5.81, "rev-vdW-DF2": 5.56, "RPBE": 4.53, "ωB97M-V": 6.0}], "agreement": {"margin": 0.03, "all methods but RPBE": {"on_each_member's_sign": {"agree": 5, "disagree": 0}, "on_each_pair's_order": {"agree": 9, "disagree": 0, "too_close_to_tell": 1}}, "all methods": {"on_each_member's_sign": {"agree": 5, "disagree": 0}, "on_each_pair's_order": {"agree": 8, "disagree": 1, "too_close_to_tell": 1}}, "HSE06-D3(BJ) against r²SCAN+rVV10": {"on_each_member's_sign": {"agree": 5, "disagree": 0}, "on_each_pair's_order": {"agree": 10, "disagree": 0}, "mean_difference": -0.116, "mean_absolute_difference_as_percent_of_the_mean_size": 5.9, "mean_absolute_difference_in_changes_between_members_as_percent_of_their_mean_size": 20.6}, "rev-vdW-DF2 against r²SCAN+rVV10": {"on_each_member's_sign": {"agree": 5, "disagree": 0}, "on_each_pair's_order": {"agree": 9, "disagree": 0, "too_close_to_tell": 1}, "mean_difference": -0.304, "mean_absolute_difference_as_percent_of_the_mean_size": 11.3, "mean_absolute_difference_in_changes_between_members_as_percent_of_their_mean_size": 32.3}, "ωB97M-V against r²SCAN+rVV10": {"on_each_member's_sign": {"agree": 5, "disagree": 0}, "on_each_pair's_order": {"agree": 10, "disagree": 0}, "mean_difference": 0.046, "mean_absolute_difference_as_percent_of_the_mean_size": 1.3, "mean_absolute_difference_in_changes_between_members_as_percent_of_their_mean_size": 4.2}, "RPBE against r²SCAN+rVV10": {"on_each_member's_sign": {"agree": 5, "disagree": 0}, "on_each_pair's_order": {"agree": 8, "disagree": 1, "too_close_to_tell": 1}, "mean_difference": -1.19, "mean_absolute_difference_as_percent_of_the_mean_size": 29.0, "mean_absolute_difference_in_changes_between_members_as_percent_of_their_mean_size": 55.5}}}, {"quantity": "the energy of the whole removal from the bulk crystal, in eV", "methods_and_checks": ["A model of a step in thermal atomic layer etching. Materials and reagents are varied systematically, so this pair needn't be a known or workable etch. Each value is the energy of its equation's right side less the left, so a large positive one is a very unfavourable step. What isn't in square brackets is a gas. Each gas is the one written molecule, though some would condense or form dimers, as those of Al and Ga do strongly. Plane-wave PAW DFT, with no zero-point terms. Learned potentials proposed the structures, r²SCAN+rVV10 converged them, and any other method is a single point on those. RPBE has no dispersion term, so can put a state that dispersion binds, as it does a large adsorbed molecule, far too high. This sort missed our check against the temperatures at which chlorosilanes and TiCl₄ begin to etch fluoride powders, which tests only an order. Over 17 cases, the energy of an atom's whole removal from one flat face in r²SCAN+rVV10 put 28 of 38 like pairs (74%) in the measured order, where the mark was 75% and chance gives 50%. Those cases rest on seven slabs, and no other ligand or sort of surface was tested. With two or more ligands on the atom, one search alone can miss a far lower form. "], "members": [{"member": "BaF₂", "note": "[Ba's share of the crystal] + 2 HCOOH → Ba(HCOO)₂ + 2 HF.", "r²SCAN+rVV10": 3.64, "HSE06-D3(BJ)": 3.58, "rev-vdW-DF2": 3.42, "RPBE": 2.66, "ωB97M-V": 3.63}, {"member": "CaF₂", "note": "[Ca's share of the crystal] + 2 HCOOH → Ca(HCOO)₂ + 2 HF.", "r²SCAN+rVV10": 3.77, "HSE06-D3(BJ)": 3.68, "rev-vdW-DF2": 3.43, "RPBE": 2.63, "ωB97M-V": 3.7}, {"member": "CdF₂", "note": "[Cd's share of the crystal] + 2 HCOOH → Cd(HCOO)₂ + 2 HF.", "r²SCAN+rVV10": 2.45, "HSE06-D3(BJ)": 2.14, "rev-vdW-DF2": 1.84, "RPBE": 1.01, "ωB97M-V": 2.37}, {"member": "PbF₂", "note": "[Pb's share of the crystal] + 2 HCOOH → Pb(HCOO)₂ + 2 HF. Its own record lists a doubt.", "r²SCAN+rVV10": 2.1, "HSE06-D3(BJ)": 2.04, "rev-vdW-DF2": 1.92, "RPBE": 1.28, "ωB97M-V": 2.11}, {"member": "SrF₂", "note": "[Sr's share of the crystal] + 2 HCOOH → Sr(HCOO)₂ + 2 HF.", "r²SCAN+rVV10": 3.83, "HSE06-D3(BJ)": 3.74, "rev-vdW-DF2": 3.54, "RPBE": 2.77, "ωB97M-V": 3.76}], "agreement": {"margin": 0.03, "all methods but RPBE": {"on_each_member's_sign": {"agree": 5, "disagree": 0}, "on_each_pair's_order": {"agree": 8, "disagree": 1, "too_close_to_tell": 1}}, "all methods": {"on_each_member's_sign": {"agree": 5, "disagree": 0}, "on_each_pair's_order": {"agree": 8, "disagree": 1, "too_close_to_tell": 1}}, "HSE06-D3(BJ) against r²SCAN+rVV10": {"on_each_member's_sign": {"agree": 5, "disagree": 0}, "on_each_pair's_order": {"agree": 10, "disagree": 0}, "mean_difference": -0.122, "mean_absolute_difference_as_percent_of_the_mean_size": 3.9, "mean_absolute_difference_in_changes_between_members_as_percent_of_their_mean_size": 11.1}, "rev-vdW-DF2 against r²SCAN+rVV10": {"on_each_member's_sign": {"agree": 5, "disagree": 0}, "on_each_pair's_order": {"agree": 8, "disagree": 1, "too_close_to_tell": 1}, "mean_difference": -0.328, "mean_absolute_difference_as_percent_of_the_mean_size": 10.4, "mean_absolute_difference_in_changes_between_members_as_percent_of_their_mean_size": 20.5}, "ωB97M-V against r²SCAN+rVV10": {"on_each_member's_sign": {"agree": 5, "disagree": 0}, "on_each_pair's_order": {"agree": 10, "disagree": 0}, "mean_difference": -0.044, "mean_absolute_difference_as_percent_of_the_mean_size": 1.5, "mean_absolute_difference_in_changes_between_members_as_percent_of_their_mean_size": 5.0}, "RPBE against r²SCAN+rVV10": {"on_each_member's_sign": {"agree": 5, "disagree": 0}, "on_each_pair's_order": {"agree": 8, "disagree": 1, "too_close_to_tell": 1}, "mean_difference": -1.09, "mean_absolute_difference_as_percent_of_the_mean_size": 34.5, "mean_absolute_difference_in_changes_between_members_as_percent_of_their_mean_size": 29.3}}}]}